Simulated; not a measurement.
{"formula": "MgCoGeO4", "space_group": "Imma", "property": "Bader charges", "method": {"name": "r²SCAN+U (U = 2.3 eV on Co), with Bader's analysis of the density", "program": "our DFT code", "known_error": "In our tests on over 100 crystals, our DFT code's and VASP's mean charges of an element differed by 0.01 e in the median, and by about 0.3 e at most, in perchlorates, where our DFT code's match a calculation with all the electrons."}, "notes": ["A Bader charge is not an oxidation state: in a salt it's usually smaller, and in an alloy it also counts how the atoms share the space.", "Our own script averages the atoms' charges, and gives any maximum of the density on a bond between two like atoms of a non-metal or metalloid to those atoms.", "The remaining notes are on the crystal's structure and ground state.", "In our tests on oxides, the gap in r²SCAN with a U missed measured ones by 0.5 eV on average, and was about as often too wide as too narrow.", "r²SCAN+U can choose the wrong magnetic order, or give one to a crystal that really has none."], "structure": {"cell": {"a": 5.84, "b": 5.854, "c": 8.58}, "sites": [["Mg", "4e", 0, 0.25, 0.611], ["Co", "4a", 0, 0, 0], ["Ge", "4c", 0.25, 0.25, 0.25], ["O", "8h", 0, 0.0278, 0.2499], ["O", "8i", 0.2409, 0.25, 0.0339]], "relaxed_in": "r²SCAN+U (U = 2.3 eV on Co)", "starting_structure": "a calculated one from the Alexandria database"}, "values": {"mean_charges_e": {"Mg": 1.75, "Co": 1.37, "Ge": 2.49, "O": -1.4}, "mean_basin_volumes_Å3": {"Mg": 5.4, "Co": 9.0, "Ge": 6.2, "O": 13.2}}, "ground_state": {"method": "r²SCAN+U", "program": "our DFT code", "energy_above_hull_meV_per_atom": 38, "magnetic_order": "antiferromagnetic"}, "run_times": {"this_property": ["Our DFT code, r²SCAN+U single point with Bader charges (28 atoms, 150 k-points, spin-polarised): 42 s on 16 vCPUs (AMD EPYC)."]}}